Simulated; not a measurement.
{"formula": "GeNF", "space_group": "Cmc2_1", "property": "spontaneous polarisation and its reversal", "method": {"name": "r²SCAN+rVV10, by the Berry phase along a path from a relaxed non-polar structure, at 0 K", "program": "The DFT code, with our own scripts for that structure, the path, the branch and the barrier", "known_error": "No measurement tests this route's polarisation, but those of 22 ferroelectric phases were typically 28% from the measured ones in our tests."}, "notes": ["The polarisation by this route is the change from the reference, a non-polar structure halfway to the reversed crystal, on the one branch that the Berry phase follows over 6 points of a path from there to the crystal, which are interpolated and not relaxed. It is the charge that this route carries, and one that moves other atoms, or turns whole molecules, can give another size or the opposite sign.", "The reference was relaxed with its symmetry held, and is given with its own axes, origin and order of sites.", "The reference is the top of the path. Another route could be easier.", "The ideal field comes from the path's steepest slope of the energy against the polarisation, with the whole crystal turning over at once. Real crystals switch at far lower fields, by moving the walls between domains, if they don't break down first.", "The remaining notes are on the crystal's structure and ground state.", "The gap in r²SCAN+rVV10 is typically 20 to 30% too narrow, by our tests."], "caution": "Some of these results are doubtful; see the notes after them.", "structure": {"cell": {"a": 3.056, "b": 9.644, "c": 5.148}, "sites": [["Ge", "4a", 0, 0.1917, 0], ["N", "4a", 0, 0.2692, 0.3258], ["F", "4a", 0, 0.0159, 0.0668]], "relaxed_in": "r²SCAN+rVV10", "starting_structure": "a calculated one from the Alexandria database"}, "values": {"spontaneous_polarisation_μC_per_cm2": null, "switching_barrier_upper_bound_meV_per_atom": 415, "polar_well_depth_upper_bound_meV_per_atom": null, "ideal_switching_field_upper_bound_MV_per_cm": 77.5, "polarisation_by_this_route_μC_per_cm2": 152, "its_components_along_the_axes_μC_per_cm2": {"c": 152}, "quanta_between_branches_μC_per_cm2": {"c": 109}, "shifts_along_the_polarisation_Å": {"Ge": 0.94, "N": 0.05, "F": 0.0}, "reference_band_gap_eV": 1.54, "reference_energy_above_the_crystal_meV_per_atom": 415, "reference_structure": {"space_group": "Cmcm", "cell": {"a": 3.122, "b": 9.764, "c": 4.998}, "sites": [["Ge", "4c", 0, 0.1488, 0.25], ["N", "4c", 0, 0.7267, 0.25], ["F", "4a", 0, 0, 0]]}}, "ground_state": {"method": "r²SCAN+rVV10", "program": "dft", "energy_above_hull_meV_per_atom": 15, "magnetic_order": "none"}, "notes_on_the_results": {"notes": ["The polarisation is given as this route's and not as the crystal's, since a path with a barrier of over 300 meV per atom doesn't show that a field could reverse the crystal.", "The shifts of the crystal's sites run from the reference to the crystal, and are measured from the mean of the F atoms. The largest shift in any direction is 1.03 Å, of Ge.", "The path has a gap at every point that was calculated.", "Of three possible references that were found, DFT was given only the one that a learned potential, PET-OMat, chose after relaxing each itself. No value here is the potential's.", "The reference lies so high that it says little of how firmly the crystal is polar, and no depth is given for the polar well."]}, "run_times": {"this_property": ["The learned potential PET-OMat, screening of polarisation-switching paths (6 atoms, 3 paths): 16 s on 4 vCPUs (AMD EPYC).", "r²SCAN+rVV10 relaxation (6 atoms, 144 k-points, 13 steps): 1.8 min on 4 vCPUs (Intel Xeon).", "r²SCAN+rVV10 relaxation (6 atoms, 480 k-points, 4 steps): 22 s on 16 vCPUs (Intel Xeon).", "r²SCAN+rVV10 single point with band energies, 2 runs (6 atoms, 144 k-points): 11 s (bands at 4 k-points) and 16 s (bands at 134 k-points) on 4 vCPUs (Intel Xeon).", "r²SCAN+rVV10 single point with Berry-phase polarisation, 6 runs (6 atoms, 847 k-points): 28 to 75 s each on 4 vCPUs (Intel Xeon), summing to 5.1 min.", "Together these used 37 vCPU-minutes."]}}